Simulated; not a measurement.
{"formula": "LaYRu", "space_group": "P-62m", "property": "optical response and colour of a metal", "method": {"name": "r²SCAN", "program": "dft", "known_error": "In our tests on 21 metals, its reflectance near 633 nm missed the measured one by 4 percentage points in the median, but by 19 to 28 in copper, TiN and AuAl₂, and in an earlier test by 38 in VN."}, "notes": ["The spectrum is that of independent particles, without local fields or spin–orbit coupling. The free electrons' damping isn't calculated, but taken as 0.1 eV. The transitions between bands are smeared by 0.1 eV, and their lifetimes, which would smooth peaks and dips, are left out.", "A reflectance is a flat surface's at normal incidence, and the colour is that of its mirror reflection in daylight. They and ε are means over polarisations. The film is free-standing and has that mean ε, and the sunlight is AM1.5G. The sphere is far smaller than the wavelength, and a value for a range is a mean over photon energy. The dip is the lowest clear local minimum from 390 to 750 nm, and its place is only rough.", "r²SCAN misplaces the f levels of La, so the transitions from or to them are unreliable.", "The lowest plasmon is taken as the first energy at which ε₁ rises through zero with an ε₂ under 2, or under 5 if that zero is sharp. The strongest peak of energy loss can lie far higher. Over 8 eV ε₁ often grazes zero, so the plasmon can be many eV wide, and another zero could have counted. Its energy hasn't been tested against measurement."], "values": {"unscreened_plasma_energy_of_free_electrons_eV": 2.5, "polarisation_of_plasmon_and_onset": "none, as they are those of the mean ε", "lowest_plasmon_eV": 9.98, "interband_onset_eV": null, "reflectance_percent": {"450 nm": 61, "550 nm": 57, "633 nm": 61, "650 nm": 61}, "permittivity_at_633_nm": {"ε1": -2.5, "ε2": 28}, "dip_in_reflectance": {"wavelength_nm": 520, "reflectance_percent": 57}, "interband_ε2": {"0.5 eV": 76, "0.75 eV": 48, "1 eV": 32, "1.25 eV": 34, "1.5 eV": 35, "2 eV": 27, "3 eV": 18, "5 eV": 4.6}, "plasmonic_quality_−ε1/ε2_at_633_nm": 0.09, "colour_CIELAB": {"L*": 81, "a*": 3, "b*": -2, "C*": 4}, "sunlight_absorbed_by_an_opaque_piece_percent": 40, "daylight_through_a_10_nm_film_percent": 18, "width_of_hyperbolic_range_eV": 0.0, "absorption_of_a_small_sphere_in_water_um2_per_um3": {"400 to 700 nm": 12, "700 to 1350 nm": 3.9}, "mean_interband_ε2_from_800_to_2500_nm": 42}, "structure": {"cell": {"a": 7.686, "c": 4.494}, "sites": [["La", "3f", 0.4146, 0, 0], ["Y", "3g", 0.7445, 0, 0.5], ["Ru", "1a", 0, 0, 0], ["Ru", "2d", "1/3", "2/3", 0.5]], "relaxed_in": "r²SCAN", "starting_structure": "a calculated one from the Alexandria database"}, "ground_state": {"method": "r²SCAN", "program": "dft", "energy_above_hull_meV_per_atom": 109, "magnetic_order": "none"}, "notes_on_the_results": {"notes": ["The mean ε₁ first rises through zero at 0.90 eV, but with an ε₂ of 37 that is too damped to count as a plasmon. The lowest zero that is sharp, or has little loss, is the plasmon at 9.98 eV.", "The mean ε₂ of the transitions between bands is already over 1 at 0.3 eV, the lowest energy that is looked at, so no onset is given. A clear window, in which it stays under 1 just above the plasmon, is looked for only where the plasmon lies under 5 eV.", "The absorption of a small sphere of it in water has no strong, clear peak between 0.5 and 5 eV, but rises to 114 μm² per μm³ by 5 eV. The sphere's plasmon needs ε₁ near −3.5 and a small ε₂.", "From 0.49 eV to 0.98 eV, ε₁ is negative for one polarisation and positive for another, and that is the widest of several such stretches. But to count as hyperbolic it has to be larger in size than ε₂ in both, and no such range is 0.05 eV wide. Within that stretch it comes nearest at 0.67 eV, where ε is −7.8 + 61i across c and 6.1 + 47i along c."]}, "run_times": {"this_property": ["r²SCAN single point with independent-particle optics (9 atoms, 360 k-points, 189 bands, k·p interpolation between the k-points): 2.9 min on 4 vCPUs (Intel Xeon)."]}}